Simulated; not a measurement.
{"film": "amorphous In–Ga–Zn oxide (In:Ga:Zn = 1:2:1)", "defect": "one added H", "method": "Plane-wave PAW DFT in VASP 6.6.1, with the potentials In_d, Ga_d_GW, Zn, O and H, at 450 eV, in a periodic amorphous cell of about 72 metal atoms, made self-consistent at the one k-point (¼, ¼, ¼). Each run begins with a rough one in PBEsol, which in a charged cell gives a BRMIX warning, as it starts from neutral atoms. Every run is a single point at a structure that r²SCAN relaxed in our DFT code, in a cell that a learned potential had quenched. A defect's structure is a minimum from a search about one site. It needn't be the lowest there, nor its charge the stable one. The cell has one defect for about 100 O, and a uniform background cancels any charge. Its O are matched to the perfect film's by the least movement, which also names any vacant site, and a distance from the defect is from the nearest of that site and its H. r²SCAN and LAK are meta-GGAs, and HSE06 is a screened hybrid. A shift is a core electron's binding energy, as XPS sees it, less its element's mean in the perfect cell. An initial-state shift has no hole, and is that of the depth of r²SCAN's 1s level, for the metals too. A shift with the hole comes from the cost in total energy of taking an electron from one atom's O 1s, In 3d, Ga 2p or Zn 2p shell and out of the cell, while the valence electrons relax, without spin, and the atoms and the other core electrons are held. That cost less the 1s level's depth is set against its mean over eight O, or two atoms of that metal, drawn at random from the perfect cell, and the difference is added to the initial-state shift. A defect's cell is aligned with the perfect one on the levels of the half of the atoms that lie furthest from the defect. The atoms described are any hydroxyl's O, the nearest metal to any H on metal and, where electrons are trapped, the nearby metal or pair of metals whose spheres gain most s electrons in r²SCAN. Beside an H, those must also match the metals that hold the electrons in our DFT code. If that leaves no O or no metal, the most changed one is added, which is that within 4 Å whose 1s level the defect moves most, up or down. In, Ga and Zn count as bonded to O within 2.65, 2.35 and 2.5 Å, and to H within 2.45, 2.2 and 2.25, and H to O within 1.3.", "film's_making": "The film is modelled by 8 cubic, periodic and stoichiometric cells of 171 atoms, with no surface and no hydrogen of their own. A learned potential cooled each from a melt, at 10 K/ps from 1,900 to 700 K, at no pressure. r²SCAN relaxed the cells to zero pressure, though a cube keeps a shear stress of about 1 GPa, and aged them: it put a vacancy (neutral, and +2) or a proton at each O, or a hydride beside each metal atom, relaxed, undid that and relaxed again, and kept any form that was over 0.04 eV lower with no O–O or metal–metal bond. A wider search can still find lower ones. A sputtered or ALD film isn't made so, and its structure may differ.", "known_errors": "An initial-state shift can have the wrong sign beside a defect: in our first 450 or so defects, r²SCAN's hole added 0.4 to 1.0 eV at a hydroxyl, and took 0.3 to 1.0 eV from a metal with trapped electrons, 0.2 ± 0.1 from a hydride's metal and 0.1 ± 0.2 from an O beside a vacancy. Beside a charged defect that was alone, with no free carriers, the shifts would be roughly 0.2 eV higher for each positive charge and lower for each negative one, which can be 100% of them, and that isn't added. The few drawn atoms leave the zero of the shifts with a hole unsure by about 0.04 eV, or 8% of a shift of 0.5 eV. In five defects' cells, a cutoff of 600 eV or four k-points moved r²SCAN's shifts by at most 0.01 eV, or 2% of their mean size. Between gases, such shifts were within about 5% of those of PySCF with all electrons, though each metal had only two or three gases. No larger cell was tried, and no second code has repeated a film.", "lab_check": "Against hydroxyls' measured O 1s shifts in eight crystalline hydroxides and oxyhydroxides, r²SCAN's were 14% (0.16 eV) off on average, mostly too small, which passes our bar of 25%. LAK's and HSE06's were 12% off. In amorphous InGaZnO₄, ZnGa₂O₄ and ZnAl₂O₄, seven separations of O 1s from a metal's line, less the same in that metal's own oxide, were 92% (0.23 eV) off in r²SCAN, which misses that bar, though the sources themselves scatter by 0.1 to 0.3 eV. The shifts of metal–metal bonds in GaSe and InSe had the right sign and were 33% too small, but are too few for a test. No shift at a vacancy or a hydride was checked.", "series": "XPS shifts: added H atoms in amorphous In–Ga–Zn oxide (In:Ga:Zn = 1:2:1)", "cell": {"name": "cell 5, site 163", "atoms_with_no_defect": "In18 Ga36 Zn18 O99", "side_Å": 13.03, "film's_density_g/cm³": 5.66}, "charge": "−1", "hydrogen_is": "a hydroxyl", "atoms_within_4_Å_of_the_defect_or_described_below,_by_their_numbers_in_this_cell,_xyz_in_Å": "H 171: 0.00 0.00 0.00; O 145: 0.92 0.28 -0.20; O 114: -1.70 0.03 0.86; Zn 68: 1.62 -1.36 -0.98; Zn 61: 1.34 1.52 1.24; O 166: 0.27 -2.41 -0.06; Ga 42: -1.78 1.85 0.62; O 163: -0.19 2.67 0.92; Zn 57: -0.98 -0.51 2.61; O 115: 0.76 -1.26 2.44; Ga 39: -1.20 -2.64 -1.13; O 160: -1.78 -1.30 -2.26; O 113: -2.09 2.30 -1.25; O 111: 0.49 1.67 -2.93; In 12: 2.20 2.04 -1.68; Ga 19: 0.83 -2.93 1.62; O 132: 1.44 -1.23 -2.93; Ga 38: -3.18 -1.18 0.99; O 102: -2.62 -2.73 0.02; O 170: 1.83 1.13 3.15; O 74: 3.75 -0.60 0.96; Zn 58: 3.94 0.85 -0.28", "about_this_form": ["The perfect film here is a lower form of the cell, to which the search for this defect led, though the drawn atoms are the first form's.", "Its H is bonded as at charge +1, and metals nearby trap the two further electrons. Except in Ga-rich films with no In, such forms nearly always lie over their site's form at +1 in HSE06, even with the Fermi level at the conduction edge."], "atoms": [{"line": "O 1s of atom 145", "is": "a hydroxyl's O", "neighbours_(and_how_many_O_each_metal_has)": "Zn at 1.95 Å (4 O), Zn at 1.95 Å (4 O), In at 2.64 Å (4 O); H at 0.979 Å", "from_the_defect_Å": 0.98, "in_the_perfect_film": "Zn at 1.97 Å (4 O), Zn at 1.98 Å (4 O), Zn at 2.01 Å (5 O), In at 2.11 Å (5 O)", "moved_from_there_Å": 1.47, "initial-state_shift_in_r²SCAN_eV": 0.1, "of_which_the_change_from_the_perfect_film_eV": -0.52, "shift_with_the_hole_eV": {"r²SCAN": 0.51, "LAK": 0.61, "HSE06": 0.46}}, {"line": "In 3d of atom 12", "is": "a metal with a share of the trapped electrons", "neighbours": "O at 2.06, 2.15, 2.33 and 2.64 Å; nearest metal Zn at 2.53 Å", "from_the_defect_Å": 3.44, "in_the_perfect_film": "O at 2.09, 2.11, 2.13, 2.18 and 2.19 Å; nearest metal Zn at 3.12 Å", "moved_from_there_Å": 0.91, "s_electrons_gained_in_r²SCAN": 0.21, "initial-state_shift_in_r²SCAN_eV": 0.13, "of_which_the_change_from_the_perfect_film_eV": -0.09, "shift_with_the_hole_eV": {"r²SCAN": -0.37, "LAK": -0.36, "HSE06": -0.39}}, {"line": "Zn 2p of atom 58", "is": "a metal with a share of the trapped electrons", "neighbours": "O at 1.92, 2.07 and 2.34 Å; nearest metal In at 2.53 Å", "from_the_defect_Å": 4.04, "in_the_perfect_film": "O at 1.94, 1.98, 2.01 and 2.12 Å; nearest metal Zn at 2.88 Å", "moved_from_there_Å": 0.78, "s_electrons_gained_in_r²SCAN": 0.09, "initial-state_shift_in_r²SCAN_eV": 0.91, "of_which_the_change_from_the_perfect_film_eV": 0.07, "shift_with_the_hole_eV": {"r²SCAN": 0.19, "LAK": 0.15, "HSE06": 0.15}}], "other_atoms_within_4_Å": {"columns": "the atom (and its neighbours), its distance from the defect in Å, its initial-state shift in r²SCAN, and the change in that from the perfect film, in eV", "rows": ["O 114 (Ga2Zn) 1.91 -0.02 0.10", "Zn 68 (4 O) 2.33 0.14 0.08", "Zn 61 (4 O, was 5 O) 2.38 0.06 -0.29", "O 166 (Ga2Zn) 2.42 -0.25 -0.31", "Ga 42 (4 O) 2.64 0.11 -0.03", "O 163 (GaZn2, was InGaZn) 2.83 -0.48 -0.38", "Zn 57 (4 O) 2.83 -0.12 -0.18", "O 115 (Ga2Zn, was Ga2Zn2) 2.85 -0.31 -0.56", "Ga 39 (4 O) 3.11 -0.27 -0.06", "O 160 (InGa2) 3.16 0.08 0.02", "O 113 (Ga3) 3.35 0.82 0.16", "O 111 (InGa2) 3.41 0.50 0.04", "Ga 19 (4 O, was 5 O) 3.45 -0.24 -0.20", "O 132 (Ga2Zn) 3.49 0.08 0.05", "Ga 38 (5 O) 3.54 0.14 -0.11", "O 102 (Ga3) 3.79 0.13 -0.15", "O 170 (Ga2Zn2) 3.81 0.30 0.02", "O 74 (InGaZn, was InGaZn2) 3.92 -0.13 -0.25"]}, "initial-state_shifts_in_r²SCAN_of_the_cell's_98_O_other_than_a_hydroxyl's": {"mean_change_from_the_perfect_film_of_the_11_within_4_Å_eV": -0.12, "greatest_eV": {"here": 0.9, "at_the_same_sites_in_the_perfect_film": 0.9}, "number_over_+0.8_eV": {"here": 3, "at_the_same_sites_in_the_perfect_film": 2}}, "rough_addition_to_the_shifts_beside_the_defect_if_it_were_alone,_with_no_background_or_free_carriers,_as_a_point_charge_in_the_film's_calculated_static_permittivity_eV": -0.22, "mean_seconds_for_one_hole_on_16_vCPUs,_with_the_last_two_starting_from_r²SCAN's_orbitals": {"the start in PBEsol": 350, "r²SCAN": 602, "LAK": 605, "HSE06": 3451}, "run_times": ["r²SCAN ground state, with core levels and field gradients, in VASP, 2 runs (171 to 172 atoms): 589 to 991 s each on 16 vCPUs (AMD EPYC, Intel Xeon).", "single points with a core hole in r²SCAN, then LAK, then HSE06, in VASP, 3 runs (172 atoms): 3,524 to 6,858 s each on 16 vCPUs (AMD EPYC, Intel Xeon).", "LAK ground state, with core levels and field gradients, in VASP (172 atoms): 814 s on 16 vCPUs (Intel Xeon).", "HSE06 ground state, with core levels and field gradients, in VASP (172 atoms): 4,403 s on 16 vCPUs (AMD EPYC)."]}